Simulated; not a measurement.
{"formula": "Mg3NiIr2In3", "space_group": "P-62m", "property": "electric field gradients and quadrupole couplings", "method": {"name": "r²SCAN", "program": "dft", "known_error": "In our tests on 74 crystals, 83 quadrupole couplings of various elements lay typically 10% from the measured ones, and within 25% four times in five, though small ones can be far off."}, "notes": ["Spin–orbit coupling is left out, which can move the gradients at and beside Ir and In. In our tests it moved some heavy elements' by next to nothing, and Bi's in Bi₂Se₃ by over half."], "caution": "Some of these results are doubtful; see the notes after them.", "values": {"sites": null}, "structure": {"cell": {"a": 7.582, "c": 3.135}, "sites": [["Mg", "3f", 0.3912, 0, 0], ["Ni", "1a", 0, 0, 0], ["Ir", "2d", "1/3", "2/3", 0.5], ["In", "3g", 0.7234, 0, 0.5]], "relaxed_in": "r²SCAN", "starting_structure": "a calculated one from the Alexandria database"}, "ground_state": {"method": "r²SCAN", "program": "dft", "energy_above_hull_meV_per_atom": 73, "magnetic_order": "none"}, "notes_on_the_results": {"notes": ["The gradients are for atoms at rest. Vzz is the tensor's principal value of largest size, in 10²¹ V/m², and η its asymmetry. C_Q is the size of eQVzz/h, for ¹⁹¹Ir, which has spin 3/2 and Q = +816 mb (Stone, IAEA, INDC(NDS)-0833, 2021). None is given as a value, since a gradient at Ir didn't settle.", "The gradient at Ir didn't settle, since its Vzz of about −1.10 changes by 0.54 on a coarser mesh of k-points.", "Vzz at other sites: Mg +1.50 (with η = 0.83, so of unsure sign), Ni +1.47, In +10.8.", "At another element's site that isn't called unsure, a coarser mesh of k-points may change the gradient by up to a quarter, or by 0.04 × 10²¹ V/m² where it is small."]}, "run_times": {"this_property": ["r²SCAN single point with electric field gradients (9 atoms, 3,146 k-points, 800 eV cutoff): 94 s on 16 vCPUs (AMD EPYC).", "r²SCAN single point with electric field gradients (9 atoms, 1,620 k-points, 800 eV cutoff): 2.9 min on 4 vCPUs (AMD EPYC).", "Together these used 37 vCPU-minutes."]}}